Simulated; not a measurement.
{"formula": "Y13Mg2", "space_group": "P-1", "property": "relaxed structure and formation energy", "method": {"name": "r²SCAN", "program": "dft", "known_error": "On alloys and other crystals with few anions or none in our tests, it missed measured formation enthalpies by 0.05 eV per atom and volumes by 1.5% on average. Its competing phases and elements may have used any of our builds. Put on one zero, their energies agreed within 0.13 meV per atom in nine of ten, but about one magnetic run in fifty ended in another state."}, "notes": ["A learned potential took the relaxation's first steps, and DFT finished it. No distortion of lower symmetry was looked for, except any that an order of spins or orbitals brings, so the crystal may be unstable against one.", "The hull is built from a list of measured and predicted phases of these elements, in the same method. Most of those were relaxed by a learned potential and then loosely by DFT, which in a few left the potential's cell as it was.", "In our tests the cohesive energies of 22 transition metals missed by 0.4 eV per atom on average, and a compound carries its elements' errors in proportion.", "The states at the Fermi level are averaged over about 0.1 eV.", "A label such as Y1 counts that element's sites, in the structure's order.", "The formation energy is relative to hcp Y (ferromagnetic in r²SCAN, unlike the real metal; the moments lower that metal by about 40 meV per Y atom) and hcp Mg.", "Our list of phases has no other structure of this formula, so none was compared.", "r²SCAN can give a metal moments that are too large, or that the real one lacks, and can choose the wrong order."], "caution": "Some of these results are doubtful; see the notes after them.", "structure": {"cell": {"a": 6.752, "b": 8.717, "c": 9.134, "alpha": 65.23, "beta": 80.47, "gamma": 82.88}, "sites": [["Y", "1a", 0, 0, 0], ["Y", "2i", 0.13, 0.4748, 0.7469], ["Y", "2i", 0.1895, 0.2304, 0.1589], ["Y", "2i", 0.2517, 0.9428, 0.5756], ["Y", "2i", 0.3084, 0.6643, 0.9731], ["Y", "2i", 0.3654, 0.414, 0.3928], ["Y", "2i", 0.4934, 0.1371, 0.7945], ["Mg", "2i", 0.059, 0.7589, 0.3844]], "relaxed_in": "r²SCAN", "before_relaxation": {"source": "a calculated one from the Alexandria database", "space_group": "P-1", "cell": {"a": 6.75, "b": 8.624, "c": 9.021, "alpha": 66.05, "beta": 79.1, "gamma": 82.23}, "sites": [["Y", "1a", 0, 0, 0], ["Y", "2i", 0.1227, 0.4787, 0.7445], ["Y", "2i", 0.195, 0.2304, 0.1531], ["Y", "2i", 0.2484, 0.9443, 0.5744], ["Y", "2i", 0.3103, 0.6626, 0.9711], ["Y", "2i", 0.3717, 0.4101, 0.3897], ["Y", "2i", 0.4891, 0.1391, 0.7959], ["Mg", "2i", 0.0614, 0.7565, 0.3837]]}}, "values": {"formation_energy_eV_per_atom": 0.026, "energy_above_hull_meV_per_atom": 56, "cohesive_energy_eV_per_atom": 3.77, "band_gap_eV": 0.0, "states_at_fermi_level_per_eV_per_atom": 0.82, "unenhanced_sommerfeld_coefficient_mJ_per_K2_per_mol_of_atoms": 1.93, "density_g_per_cm3": 4.16, "volume_Å3_per_atom": 32.03, "magnetic_order": "antiferromagnetic", "kind_of_order_is_decided_in_this_method": true, "net_moment_μB_per_formula_unit": 0.0, "dimensions_of_bonding": 3, "is_polar": false, "nearest_neighbours_Å": {"Y–Mg": 3.23, "Y–Y": 3.39}, "neighbours": {"Y1": "2 Mg at 3.31 Å and 10 Y at 3.39 to 3.98 Å", "Y2": "2 Mg at 3.23 and 3.27 Å and 10 Y at 3.44 to 3.93 Å [distorted anticuboctahedron]", "Y3": "11 Y at 3.39 to 3.94 Å and 1 Mg at 3.89 Å", "Y4": "2 Mg at 3.24 and 3.31 Å and 10 Y at 3.47 to 3.85 Å", "Y5": "12 Y at 3.45 to 4.02 Å", "Y6": "2 Mg at 3.35 and 3.41 Å and 11 Y at 3.54 to 3.95 Å", "Y7": "1 Mg at 3.23 Å and 12 Y at 3.51 to 4.02 Å", "Mg": "9 Y (8 at 3.23 to 3.41 and 1 at 3.89 Å)"}, "lowest_mixture_of_other_formulas": [{"formula": "Y", "share_of_atoms": 0.733}, {"formula": "YMg", "space_group": "Pm-3m", "share_of_atoms": 0.267, "formation_energy_eV_per_atom": -0.112, "structure_is_from": "the Materials Project"}], "energy_above_that_mixture_meV_per_atom": 56}, "notes_on_the_results": {"notes": ["The relaxed crystal is itself among the listed phases, one from Alexandria.", "Against the structure on which the magnetic orders were first compared, the lowest one's relaxation strains the crystal by up to 1.4% and shifts atoms by up to 0.10 Å."]}, "run_times": {"relaxation_and_ground_state": ["The learned potential PET-MAD, first guess at the structure, which DFT may not use (15 atoms): 11 s on 4 vCPUs (AMD EPYC).", "r²SCAN single point, 40 runs: from 12 s (15 atoms, 96 k-points, light settings) to 5.5 min (30 atoms, 48 k-points, spin-polarised, light settings) on 16 vCPUs, summing to 99 min.", "r²SCAN relaxation, 4 runs (spin-polarised): from 2.0 min (15 atoms, 80 k-points, 5 steps) to 8.9 min (30 atoms, 48 k-points, 5 steps) on 16 vCPUs, summing to 21 min.", "r²SCAN single point with band energies (30 atoms, 120 k-points, bands at 154 k-points, spin-polarised): 8.4 min on 16 vCPUs (AMD EPYC).", "Together these used 34 vCPU-hours."]}}